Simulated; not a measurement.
{"formula": "ScTc2Be9", "space_group": "P6_3/mmc", "property": "relaxed structure and formation energy", "method": {"name": "r²SCAN", "program": "dft", "known_error": "On alloys and other crystals with few anions or none in our tests, it missed measured formation enthalpies by 0.05 eV per atom and volumes by 1.5% on average. Its competing phases and elements may have used any of our builds. Put on one zero, their energies agreed within 0.13 meV per atom in nine of ten, but about one magnetic run in fifty ended in another state."}, "notes": ["A learned potential took the relaxation's first steps, and DFT finished it. No distortion of lower symmetry was looked for, except any that an order of spins or orbitals brings, so the crystal may be unstable against one.", "The hull is built from a list of measured and predicted phases of these elements, in the same method. Most of those were relaxed by a learned potential and then loosely by DFT, which in a few left the potential's cell as it was.", "In our tests the cohesive energies of 22 transition metals missed by 0.4 eV per atom on average, and a compound carries its elements' errors in proportion.", "The density takes Tc's mass number as 98.", "The states at the Fermi level are averaged over about 0.1 eV.", "A label such as Be1 counts that element's sites, in the structure's order.", "The formation energy is relative to hcp Sc (ferromagnetic in r²SCAN, unlike the real metal; the moments lower that metal by about 40 meV per Sc atom), hcp Tc and hcp Be.", "Our list of phases has no other structure of this formula, so none was compared.", "Technetium has no stable isotope, so this crystal is radioactive."], "values": {"formation_energy_eV_per_atom": -0.332, "energy_above_hull_meV_per_atom": 0, "cohesive_energy_eV_per_atom": 4.56, "band_gap_eV": 0.0, "states_at_fermi_level_per_eV_per_atom": 0.22, "unenhanced_sommerfeld_coefficient_mJ_per_K2_per_mol_of_atoms": 0.51, "density_g_per_cm3": 4.53, "volume_Å3_per_atom": 9.84, "magnetic_order": "none", "dimensions_of_bonding": 3, "is_polar": false, "nearest_neighbours_Å": {"Be–Be": 2.15, "Tc–Be": 2.49, "Sc–Be": 2.54}, "neighbours": {"Sc": "18 Be (6 at 2.54 and 12 at 2.85 Å) and 2 Tc at 3.08 Å", "Tc": "12 Be (3 at 2.49, 6 at 2.54 and 3 at 2.58 Å), 3 Tc at 2.69 Å and 1 Sc at 3.08 Å", "Be1": "6 Be at 2.15 Å and 6 Tc at 2.58 Å [icosahedron]", "Be2": "9 Be (6 at 2.22 and 3 at 2.54 Å) and 3 Sc at 2.54 Å", "Be3": "9 Be (6 at 2.20 and 3 at 2.54 Å) and 3 Sc at 2.54 Å", "Be4": "7 Be at 2.15 to 2.24 Å, 3 Tc (1 at 2.49 and 2 at 2.54 Å) and 2 Sc at 2.85 Å [icosahedron]"}, "lowest_mixture_of_other_formulas": [{"formula": "ScBe5", "space_group": "P6/mmm", "share_of_atoms": 0.5, "formation_energy_eV_per_atom": -0.208, "structure_is_from": "the Materials Project"}, {"formula": "TcBe2", "space_group": "P6_3/mmc", "share_of_atoms": 0.5, "formation_energy_eV_per_atom": -0.421, "structure_is_by_analogy": true}], "energy_above_that_mixture_meV_per_atom": -18}, "structure": {"cell": {"a": 4.401, "c": 14.081}, "sites": [["Sc", "2c", "1/3", "2/3", 0.25], ["Tc", "4f", "1/3", "2/3", 0.031], ["Be", "2a", 0, 0, 0], ["Be", "2b", 0, 0, 0.25], ["Be", "2d", "1/3", "2/3", 0.75], ["Be", "12k", 0.1694, 0.3388, 0.6217]], "relaxed_in": "r²SCAN", "before_relaxation": {"source": "a calculated one from the Alexandria database", "space_group": "P6_3/mmc", "cell": {"a": 4.402, "c": 14.195}, "sites": [["Sc", "2c", "1/3", "2/3", 0.25], ["Tc", "4f", "1/3", "2/3", 0.031], ["Be", "2a", 0, 0, 0], ["Be", "2b", 0, 0, 0.25], ["Be", "2d", "1/3", "2/3", 0.75], ["Be", "12k", 0.1694, 0.3388, 0.6223]]}}, "notes_on_the_results": {"notes": ["The relaxed crystal is itself among the listed phases, one from Alexandria.", "No lower state came from starting with parallel or opposed spins."]}, "run_times": {"relaxation_and_ground_state": ["The learned potential PET-MAD, first guess at the structure, which DFT may not use (24 atoms): 15 s on 4 vCPUs (AMD EPYC).", "r²SCAN single point, 2 runs (24 atoms): 11 s (192 k-points, light settings) and 20 s (50 k-points, spin-polarised) on 4 vCPUs (Intel Xeon).", "r²SCAN single point, 8 runs: from 7 s (24 atoms, 192 k-points, spin-polarised, light settings) to 35 s (48 atoms, 96 k-points, spin-polarised, light settings) on 16 vCPUs (Intel Xeon), summing to 2.1 min.", "r²SCAN relaxation (24 atoms, 243 k-points, 6 steps): 8 s on 16 vCPUs (Intel Xeon).", "r²SCAN single point with band energies (24 atoms, 243 k-points, bands at 101 k-points): 15 s on 16 vCPUs (Intel Xeon).", "Together these used 43 vCPU-minutes."]}}